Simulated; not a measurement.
{"formula": "KAgO", "space_group": "I4/mmm", "property": "refractive index and optical absorption", "method": {"name": "r²SCAN by independent particles, moved to HSE06's gap, without excitons, local fields, phonons or spin–orbit coupling", "program": "dft", "known_error": "In our tests on 54 crystals with direct gaps over 1.2 eV, it missed the refractive index measured below the gap by 3% on average, while Abbe numbers were about a quarter too high, and absorption near the edge was often only half the measured."}, "notes": ["The onsets share the error of HSE06's gap. In our tests on 80 compounds of Cu or Ag, HSE06 missed the measured gap by 0.35 eV on average, and was usually too narrow.", "The remaining notes are on the crystal's structure and ground state.", "r²SCAN puts Cu's and Ag's filled d levels too high, so such a compound's gap is typically 0.8 to 1.5 eV too narrow, and can close."], "structure": {"cell": {"a": 9.837, "c": 5.447}, "sites": [["K", "8i", 0.3213, 0, 0], ["Ag", "8h", 0.3513, 0.3513, 0], ["O", "8j", 0.2049, 0.5, 0]], "relaxed_in": "r²SCAN", "starting_structure": "a measured one from the Crystallography Open Database"}, "values": {"refractive_index_at_long_wavelengths": 1.93, "electronic_permittivity": 3.72, "refractive_index_at_589_nm": 2.02, "refractive_index_at_589_nm_by_polarisation": {"across c": 2.08, "along c": 1.89}, "birefringence_at_long_wavelengths": 0.156, "birefringence_at_589_nm": 0.196, "abbe_number": 13, "onset_of_direct_absorption_at_1_per_μm_eV": 3.06, "onset_above_band_gap_eV": 0.12, "onset_of_direct_absorption_at_10_per_μm_eV": 3.99, "direct_absorption_at_589_nm_per_μm": 0, "efficiency_of_an_ideal_solar_cell_0.5_μm_thick_by_direct_absorption_percent": 3.5}, "ground_state": {"method": "r²SCAN", "program": "dft", "energy_above_hull_meV_per_atom": 0, "magnetic_order": "none"}, "notes_on_the_results": {"notes": ["Every transition is moved up by 0.92 eV, which makes the least direct gap 2.94 eV, as in HSE06. That is also its band gap.", "The transition across r²SCAN's least direct gap, at Γ, is forbidden or nearly so: its Kane energy 2|p|²/m is under 0.01 eV. The first transition at that point whose mean Kane energy is 1 eV or more lies 1.00 eV higher.", "Some polarisation reaches 1 per μm at 3.05 eV, and at 3.72 eV all of them do, a spread of 0.67 eV. By axis, it is first reached at 3.05 eV across c and 3.72 eV along c.", "Up to 10 eV, the mean ε₂, smoothed, has peaks of 6.1 at 5.0 eV and 2.9 at 6.7 eV.", "Sunlight (AM1.5G) offers 2.2 mA/cm² above the band gap of 2.94 eV, of which a film 500 nm thick on a mirror, with no reflection at its front, absorbs 1.5. With only the radiative loss of a perfect absorber with that gap, a film's efficiency would be 3.5%."]}, "run_times": {"this_property": ["HSE06 single point with band energies (12 atoms, 45 k-points, bands at 4 k-points): 41 s on 16 vCPUs (AMD EPYC).", "r²SCAN single point with independent-particle optics, 2 runs (12 atoms, 81 k-points): 10 s (1 k-point for the optics, 21 empty bands) and 3.5 min (50 empty bands) on 4 vCPUs (AMD EPYC).", "Together these used 26 vCPU-minutes."]}}